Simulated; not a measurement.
{"formula": "NbCo6Ga5", "space_group": "Cmmm", "property": "a calculation that gave no result", "of": {"calculation": "magnetocrystalline anisotropy", "settings": {"functional": "r2SCAN", "self-consistent": false}}, "method": {"name": "magnetocrystalline anisotropy, for the crystal as relaxed in r²SCAN", "program": "dft"}, "notes": ["The remaining notes are on the crystal's structure and ground state.", "r²SCAN puts the magnetic metals Cr, Fe and Co too low in energy beside many of their compounds, so one that has been made can seem unstable, most of all where that element is among its competing phases.", "r²SCAN can give a metal moments that are too large, or that the real one lacks, and can choose the wrong order."], "structure": {"cell": {"a": 4.144, "b": 12.457, "c": 5.673}, "sites": [["Nb", "2a", 0, 0, 0], ["Co", "4l", 0, 0.5, 0.2577], ["Co", "8n", 0, 0.1684, 0.2522], ["Ga", "2d", 0, 0, 0.5], ["Ga", "4i", 0, 0.3345, 0], ["Ga", "4j", 0, 0.3333, 0.5]], "relaxed_in": "r²SCAN", "starting_structure": "a calculated one from the Alexandria database"}, "ground_state": {"method": "r²SCAN", "program": "dft", "energy_above_hull_meV_per_atom": 26, "magnetic_order": "antiferromagnetic"}, "notes_on_the_results": {"notes": ["The anisotropy is not settled, since spin–orbit coupling cants the spins or mixes the levels too strongly for second variation to hold. Second variation gives K = 0.0100 MJ/m³, which isn't given as a value. Spin–orbit coupling is added to the collinear state by second variation. In r²SCAN the spin moments within atomic spheres are Co1 ±0.99, Co2 ±0.97 μB. The finest k-mesh has 8,505 points, with 89 empty bands and a smearing of 0.1 eV."]}, "run_times": {"this_calculation": ["r²SCAN single point with force-theorem magnetic anisotropy, 3 runs (12 atoms, 315 k-points, spin-polarised): from 1.9 min to 14 min (8,505-point k-mesh for the non-self-consistent bands) on 16 vCPUs (AMD EPYC), summing to 22 min.", "pymatgen, Ewald sums of magnetic dipoles: 2 s on 4 vCPUs (AMD EPYC).", "Together these used 5.8 vCPU-hours."]}}